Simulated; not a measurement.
{"series": "As on the Al site of amorphous Al₂O₃ in a stack of Al₂O₃ on cation-terminated In₀.₅Ga₀.₅As(001), by its depth at interface 1, the upper cation-terminated (001) face of In₀.₅Ga₀.₅As under Al₂O₃", "what_changes": "its depth, and with it the local bonds and strain, and the potential of any built-in field, which in a glass is an accident of this small cell", "about": "These values are gathered from the members' own records, and the series may have further members that aren't given here. A pair of members is compared in the methods that have both. The methods disagree on it if two put it in opposite orders, each by more than any stated margin, and it's otherwise too close to tell if one is within that margin. Signs are counted likewise. A percentage is null where the mean size is within the margin. Agreement between methods doesn't show that they're right.", "quantities": [{"quantity": "the formation energy of charge 0, in eV, with atoms exchanged with their elements", "methods_and_checks": ["Plane-wave PAW DFT, with waves that fade out about a cutoff of 510 eV and end at 561, the one k-point (¼, ¼, ¼) and 0.01 eV of Gaussian smearing. The meta-GGA r²SCAN and the screened hybrid HSE06 each relaxed all the atoms, at a fixed lattice. Each cell is a periodic stack of 200 to 350 atoms or so, and a charge's images are corrected for in a model of layered dielectrics. Each charge has the lowest form that a search found near that site with the charge kept at the defect. Where a level lies outside the stack's gap, one of its charges is only metastable, and may lie several eV over a form that gives its carrier to the bands. A layer's band edges are calculated apart, in the same functional on a k-mesh, and lined up by the potential at its inner atoms. They are the bulk material's, and lack a thin layer's confinement, though a monolayer's are those of the lone sheet. A crystal's have r²SCAN's shift from spin–orbit coupling, which nothing else has, and a glass's lie in the tails of its bands. Against 10 measured levels of dangling bonds at Si and SiC under SiO₂, HSE06 was 0.58 eV off on average (28% of the gap). That failed our check, as it did no better between like cases than predicting no change. On Si its +1/0 levels were on average 0.31 eV too low (28%), and its 0/−1 levels 0.13 eV too high (12%). On SiC those of a C adatom over a second-layer C, which may not be the measured centre, were 2.01 eV too high (62%). Against 46 measured levels of main-group defects in bulk crystals, placed in the middle of such stacks' channels, HSE06 gave a value for 43, and was 0.13 eV off on average (7% of the gap). That missed our marks, but beat predicting no change between like cases. Against 24 measured levels of transition metals placed likewise, HSE06 was 0.18 eV off on average (13% of the gap). That passed our check. Against 9 measured levels in insulators, which are less surely assigned, HSE06 gave a value for 7, and was 0.54 eV off on average (8% of the insulator's calculated gap), mostly too low. That missed our marks, but beat predicting no change between like cases. Against 36 measured valence offsets at insulators, HSE06 was 0.73 eV off on average (36% of their size), mostly too low. That missed our marks, but beat predicting no change between like cases. HSE06's isotropic hyperfine couplings were a median of 22% from 9 measured ones. That missed our marks, but beat predicting no change between like cases. On Al₂O₃ on cation-terminated In₀.₅Ga₀.₅As(001): The disorder of so small a cell leaves a built-in field of about 0.5 V/nm in the film, in HSE06, which shifts its levels with depth."], "members": [{"member": "1.5 Å into the amorphous Al₂O₃ from interface 1, the upper cation-terminated (001) face of In₀.₅Ga₀.₅As under Al₂O₃ (at Al177, which was bonded to four O)", "note": "A cell of twice the area moves HSE06's energy of charge −1 by -0.17 eV and −2 by -0.18 eV, so the values aren't converged to better than that.", "HSE06": 4.0, "HISS": 4.29, "r²SCAN": 4.13}, {"member": "2.1 Å into the amorphous Al₂O₃ from interface 1, the upper cation-terminated (001) face of In₀.₅Ga₀.₅As under Al₂O₃ (at Al210, which was bonded to six O)", "note": "In HSE06 these atoms have left their sites in the clean stack, by up to 2.1 Å: in charge 0, O113. The energies and levels of such a charge include that rearrangement. In HSE06's charge 0 the stack has rebonded well beyond the defect, and an atom over 5 Å away has moved by over 1 Å. Its energy and levels include that rearrangement. In HSE06's charge 0 the atoms that have moved or rebonded reach nearly or right across the cell, so that form may need its own periodic images. ", "HSE06": 5.62, "HISS": 5.99, "r²SCAN": 5.79}, {"member": "3.2 Å into the amorphous Al₂O₃ from interface 1, the upper cation-terminated (001) face of In₀.₅Ga₀.₅As under Al₂O₃ (at Al170, which was bonded to four O)", "note": "In a cell of twice the area, charge 0 relaxed to other bonds, which is part of its change there.", "HSE06": 5.68, "HISS": 6.09, "r²SCAN": 5.81}, {"member": "5.8 Å into the amorphous Al₂O₃ from interface 1, the upper cation-terminated (001) face of In₀.₅Ga₀.₅As under Al₂O₃ (at Al152, which was bonded to five O)", "note": "In HSE06 these atoms have left their sites in the clean stack, by up to 1.7 Å: in charge 0, O160. The energies and levels of such a charge include that rearrangement. In HSE06's charge 0 the atoms that have moved or rebonded reach nearly or right across the cell, so that form may need its own periodic images. ", "HSE06": 5.17, "HISS": 5.62, "r²SCAN": 5.34}], "agreement": {"margin": 0.05, "all methods": {"on_each_member's_sign": {"agree": 4, "disagree": 0}, "on_each_pair's_order": {"agree": 5, "disagree": 0, "too_close_to_tell": 1}}, "HISS against HSE06": {"on_each_member's_sign": {"agree": 4, "disagree": 0}, "on_each_pair's_order": {"agree": 6, "disagree": 0}, "mean_difference": 0.38, "mean_absolute_difference_as_percent_of_the_mean_size": 7.4, "mean_absolute_difference_in_changes_between_members_as_percent_of_their_mean_size": 9.5}, "r²SCAN against HSE06": {"on_each_member's_sign": {"agree": 4, "disagree": 0}, "on_each_pair's_order": {"agree": 5, "disagree": 0, "too_close_to_tell": 1}, "mean_difference": 0.15, "mean_absolute_difference_as_percent_of_the_mean_size": 2.9, "mean_absolute_difference_in_changes_between_members_as_percent_of_their_mean_size": 2.9}}}, {"quantity": "the level +2/+1, in eV over the valence edge of In₀.₅Ga₀.₅As", "methods_and_checks": ["Plane-wave PAW DFT, with waves that fade out about a cutoff of 510 eV and end at 561, the one k-point (¼, ¼, ¼) and 0.01 eV of Gaussian smearing. The meta-GGA r²SCAN and the screened hybrid HSE06 each relaxed all the atoms, at a fixed lattice. Each cell is a periodic stack of 200 to 350 atoms or so, and a charge's images are corrected for in a model of layered dielectrics. Each charge has the lowest form that a search found near that site with the charge kept at the defect. Where a level lies outside the stack's gap, one of its charges is only metastable, and may lie several eV over a form that gives its carrier to the bands. A layer's band edges are calculated apart, in the same functional on a k-mesh, and lined up by the potential at its inner atoms. They are the bulk material's, and lack a thin layer's confinement, though a monolayer's are those of the lone sheet. A crystal's have r²SCAN's shift from spin–orbit coupling, which nothing else has, and a glass's lie in the tails of its bands. Against 10 measured levels of dangling bonds at Si and SiC under SiO₂, HSE06 was 0.58 eV off on average (28% of the gap). That failed our check, as it did no better between like cases than predicting no change. On Si its +1/0 levels were on average 0.31 eV too low (28%), and its 0/−1 levels 0.13 eV too high (12%). On SiC those of a C adatom over a second-layer C, which may not be the measured centre, were 2.01 eV too high (62%). Against 46 measured levels of main-group defects in bulk crystals, placed in the middle of such stacks' channels, HSE06 gave a value for 43, and was 0.13 eV off on average (7% of the gap). That missed our marks, but beat predicting no change between like cases. Against 24 measured levels of transition metals placed likewise, HSE06 was 0.18 eV off on average (13% of the gap). That passed our check. Against 9 measured levels in insulators, which are less surely assigned, HSE06 gave a value for 7, and was 0.54 eV off on average (8% of the insulator's calculated gap), mostly too low. That missed our marks, but beat predicting no change between like cases. Against 36 measured valence offsets at insulators, HSE06 was 0.73 eV off on average (36% of their size), mostly too low. That missed our marks, but beat predicting no change between like cases. HSE06's isotropic hyperfine couplings were a median of 22% from 9 measured ones. That missed our marks, but beat predicting no change between like cases. On Al₂O₃ on cation-terminated In₀.₅Ga₀.₅As(001): The disorder of so small a cell leaves a built-in field of about 0.5 V/nm in the film, in HSE06, which shifts its levels with depth."], "members": [{"member": "2.1 Å into the amorphous Al₂O₃ from interface 1, the upper cation-terminated (001) face of In₀.₅Ga₀.₅As under Al₂O₃ (at Al210, which was bonded to six O)", "note": "In HSE06 these two charges are never the lowest together. In HSE06 these atoms have left their sites in the clean stack, by up to 2.1 Å: in charge 0, O113. The energies and levels of such a charge include that rearrangement. In HSE06's charge 0 the stack has rebonded well beyond the defect, and an atom over 5 Å away has moved by over 1 Å. Its energy and levels include that rearrangement. In HSE06's charge 0 the atoms that have moved or rebonded reach nearly or right across the cell, so that form may need its own periodic images. ", "HSE06": 0.71, "HISS": 0.97, "TASK": 0.68, "r²SCAN": 0.33}, {"member": "3.2 Å into the amorphous Al₂O₃ from interface 1, the upper cation-terminated (001) face of In₀.₅Ga₀.₅As under Al₂O₃ (at Al170, which was bonded to four O)", "note": "In HSE06 these two charges are never the lowest together. In a cell of twice the area, charge 0 relaxed to other bonds, which is part of its change there.", "HSE06": 1.01, "HISS": 1.28, "TASK": 1.0, "r²SCAN": 0.6}, {"member": "5.8 Å into the amorphous Al₂O₃ from interface 1, the upper cation-terminated (001) face of In₀.₅Ga₀.₅As under Al₂O₃ (at Al152, which was bonded to five O)", "note": "In HSE06 these two charges are never the lowest together. In HSE06 these atoms have left their sites in the clean stack, by up to 1.7 Å: in charge 0, O160. The energies and levels of such a charge include that rearrangement. In HSE06's charge 0 the atoms that have moved or rebonded reach nearly or right across the cell, so that form may need its own periodic images. ", "HSE06": 0.77, "HISS": 1.19, "TASK": 1.07, "r²SCAN": 0.25}], "agreement": {"margin": 0.05, "HISS against HSE06": {"on_each_member's_sign": {"agree": 3, "disagree": 0}, "on_each_pair's_order": {"agree": 3, "disagree": 0}, "mean_difference": 0.317, "mean_absolute_difference_as_percent_of_the_mean_size": 38.2, "mean_absolute_difference_in_changes_between_members_as_percent_of_their_mean_size": 53.3}, "TASK against HSE06": {"on_each_member's_sign": {"agree": 3, "disagree": 0}, "on_each_pair's_order": {"agree": 2, "disagree": 1}, "mean_difference": 0.0867, "mean_absolute_difference_as_percent_of_the_mean_size": 13.7, "mean_absolute_difference_in_changes_between_members_as_percent_of_their_mean_size": 110.0}, "r²SCAN against HSE06": {"on_each_member's_sign": {"agree": 3, "disagree": 0}, "on_each_pair's_order": {"agree": 2, "disagree": 1}, "mean_difference": -0.437, "mean_absolute_difference_as_percent_of_the_mean_size": 52.6, "mean_absolute_difference_in_changes_between_members_as_percent_of_their_mean_size": 46.7}}}, {"quantity": "the level +2/0, in eV over the valence edge of In₀.₅Ga₀.₅As", "methods_and_checks": ["Plane-wave PAW DFT, with waves that fade out about a cutoff of 510 eV and end at 561, the one k-point (¼, ¼, ¼) and 0.01 eV of Gaussian smearing. The meta-GGA r²SCAN and the screened hybrid HSE06 each relaxed all the atoms, at a fixed lattice. Each cell is a periodic stack of 200 to 350 atoms or so, and a charge's images are corrected for in a model of layered dielectrics. Each charge has the lowest form that a search found near that site with the charge kept at the defect. Where a level lies outside the stack's gap, one of its charges is only metastable, and may lie several eV over a form that gives its carrier to the bands. A layer's band edges are calculated apart, in the same functional on a k-mesh, and lined up by the potential at its inner atoms. They are the bulk material's, and lack a thin layer's confinement, though a monolayer's are those of the lone sheet. A crystal's have r²SCAN's shift from spin–orbit coupling, which nothing else has, and a glass's lie in the tails of its bands. Against 10 measured levels of dangling bonds at Si and SiC under SiO₂, HSE06 was 0.58 eV off on average (28% of the gap). That failed our check, as it did no better between like cases than predicting no change. On Si its +1/0 levels were on average 0.31 eV too low (28%), and its 0/−1 levels 0.13 eV too high (12%). On SiC those of a C adatom over a second-layer C, which may not be the measured centre, were 2.01 eV too high (62%). Against 46 measured levels of main-group defects in bulk crystals, placed in the middle of such stacks' channels, HSE06 gave a value for 43, and was 0.13 eV off on average (7% of the gap). That missed our marks, but beat predicting no change between like cases. Against 24 measured levels of transition metals placed likewise, HSE06 was 0.18 eV off on average (13% of the gap). That passed our check. Against 9 measured levels in insulators, which are less surely assigned, HSE06 gave a value for 7, and was 0.54 eV off on average (8% of the insulator's calculated gap), mostly too low. That missed our marks, but beat predicting no change between like cases. Against 36 measured valence offsets at insulators, HSE06 was 0.73 eV off on average (36% of their size), mostly too low. That missed our marks, but beat predicting no change between like cases. HSE06's isotropic hyperfine couplings were a median of 22% from 9 measured ones. That missed our marks, but beat predicting no change between like cases. On Al₂O₃ on cation-terminated In₀.₅Ga₀.₅As(001): The disorder of so small a cell leaves a built-in field of about 0.5 V/nm in the film, in HSE06, which shifts its levels with depth."], "members": [{"member": "2.1 Å into the amorphous Al₂O₃ from interface 1, the upper cation-terminated (001) face of In₀.₅Ga₀.₅As under Al₂O₃ (at Al210, which was bonded to six O)", "note": "In HSE06 these atoms have left their sites in the clean stack, by up to 2.1 Å: in charge 0, O113. The energies and levels of such a charge include that rearrangement. In HSE06's charge 0 the stack has rebonded well beyond the defect, and an atom over 5 Å away has moved by over 1 Å. Its energy and levels include that rearrangement. In HSE06's charge 0 the atoms that have moved or rebonded reach nearly or right across the cell, so that form may need its own periodic images. ", "HSE06": -0.12, "HISS": 0.02, "TASK": -0.34, "r²SCAN": -0.38}, {"member": "3.2 Å into the amorphous Al₂O₃ from interface 1, the upper cation-terminated (001) face of In₀.₅Ga₀.₅As under Al₂O₃ (at Al170, which was bonded to four O)", "note": "In a cell of twice the area, charge 0 relaxed to other bonds, which is part of its change there.", "HSE06": -0.08, "HISS": 0.09, "TASK": -0.25, "r²SCAN": -0.38}, {"member": "5.8 Å into the amorphous Al₂O₃ from interface 1, the upper cation-terminated (001) face of In₀.₅Ga₀.₅As under Al₂O₃ (at Al152, which was bonded to five O)", "note": "In HSE06 these atoms have left their sites in the clean stack, by up to 1.7 Å: in charge 0, O160. The energies and levels of such a charge include that rearrangement. In HSE06's charge 0 the atoms that have moved or rebonded reach nearly or right across the cell, so that form may need its own periodic images. ", "HSE06": -0.33, "HISS": -0.07, "TASK": -0.22, "r²SCAN": -0.66}], "agreement": {"margin": 0.05, "HISS against HSE06": {"on_each_member's_sign": {"agree": 1, "disagree": 1, "too_close_to_tell": 1}, "on_each_pair's_order": {"agree": 2, "disagree": 0, "too_close_to_tell": 1}, "mean_difference": 0.19, "mean_absolute_difference_as_percent_of_the_mean_size": 107.5, "mean_absolute_difference_in_changes_between_members_as_percent_of_their_mean_size": 48.0}, "TASK against HSE06": {"on_each_member's_sign": {"agree": 3, "disagree": 0}, "on_each_pair's_order": {"agree": 0, "disagree": 1, "too_close_to_tell": 2}, "mean_difference": -0.0933, "mean_absolute_difference_as_percent_of_the_mean_size": 94.3, "mean_absolute_difference_in_changes_between_members_as_percent_of_their_mean_size": 132.0}, "r²SCAN against HSE06": {"on_each_member's_sign": {"agree": 3, "disagree": 0}, "on_each_pair's_order": {"agree": 2, "disagree": 0, "too_close_to_tell": 1}, "mean_difference": -0.297, "mean_absolute_difference_as_percent_of_the_mean_size": 167.9, "mean_absolute_difference_in_changes_between_members_as_percent_of_their_mean_size": 28.0}}}, {"quantity": "the level +1/0, in eV over the valence edge of In₀.₅Ga₀.₅As", "methods_and_checks": ["Plane-wave PAW DFT, with waves that fade out about a cutoff of 510 eV and end at 561, the one k-point (¼, ¼, ¼) and 0.01 eV of Gaussian smearing. The meta-GGA r²SCAN and the screened hybrid HSE06 each relaxed all the atoms, at a fixed lattice. Each cell is a periodic stack of 200 to 350 atoms or so, and a charge's images are corrected for in a model of layered dielectrics. Each charge has the lowest form that a search found near that site with the charge kept at the defect. Where a level lies outside the stack's gap, one of its charges is only metastable, and may lie several eV over a form that gives its carrier to the bands. A layer's band edges are calculated apart, in the same functional on a k-mesh, and lined up by the potential at its inner atoms. They are the bulk material's, and lack a thin layer's confinement, though a monolayer's are those of the lone sheet. A crystal's have r²SCAN's shift from spin–orbit coupling, which nothing else has, and a glass's lie in the tails of its bands. Against 10 measured levels of dangling bonds at Si and SiC under SiO₂, HSE06 was 0.58 eV off on average (28% of the gap). That failed our check, as it did no better between like cases than predicting no change. On Si its +1/0 levels were on average 0.31 eV too low (28%), and its 0/−1 levels 0.13 eV too high (12%). On SiC those of a C adatom over a second-layer C, which may not be the measured centre, were 2.01 eV too high (62%). Against 46 measured levels of main-group defects in bulk crystals, placed in the middle of such stacks' channels, HSE06 gave a value for 43, and was 0.13 eV off on average (7% of the gap). That missed our marks, but beat predicting no change between like cases. Against 24 measured levels of transition metals placed likewise, HSE06 was 0.18 eV off on average (13% of the gap). That passed our check. Against 9 measured levels in insulators, which are less surely assigned, HSE06 gave a value for 7, and was 0.54 eV off on average (8% of the insulator's calculated gap), mostly too low. That missed our marks, but beat predicting no change between like cases. Against 36 measured valence offsets at insulators, HSE06 was 0.73 eV off on average (36% of their size), mostly too low. That missed our marks, but beat predicting no change between like cases. HSE06's isotropic hyperfine couplings were a median of 22% from 9 measured ones. That missed our marks, but beat predicting no change between like cases. On Al₂O₃ on cation-terminated In₀.₅Ga₀.₅As(001): The disorder of so small a cell leaves a built-in field of about 0.5 V/nm in the film, in HSE06, which shifts its levels with depth."], "members": [{"member": "2.1 Å into the amorphous Al₂O₃ from interface 1, the upper cation-terminated (001) face of In₀.₅Ga₀.₅As under Al₂O₃ (at Al210, which was bonded to six O)", "note": "In HSE06 these two charges are never the lowest together. In HSE06 these atoms have left their sites in the clean stack, by up to 2.1 Å: in charge 0, O113. The energies and levels of such a charge include that rearrangement. In HSE06's charge 0 the stack has rebonded well beyond the defect, and an atom over 5 Å away has moved by over 1 Å. Its energy and levels include that rearrangement. In HSE06's charge 0 the atoms that have moved or rebonded reach nearly or right across the cell, so that form may need its own periodic images. ", "HSE06": -0.95, "HISS": -0.94, "TASK": -1.36, "r²SCAN": -1.09}, {"member": "3.2 Å into the amorphous Al₂O₃ from interface 1, the upper cation-terminated (001) face of In₀.₅Ga₀.₅As under Al₂O₃ (at Al170, which was bonded to four O)", "note": "In HSE06 these two charges are never the lowest together. In a cell of twice the area, charge 0 relaxed to other bonds, which is part of its change there.", "HSE06": -1.17, "HISS": -1.11, "TASK": -1.49, "r²SCAN": -1.36}, {"member": "5.8 Å into the amorphous Al₂O₃ from interface 1, the upper cation-terminated (001) face of In₀.₅Ga₀.₅As under Al₂O₃ (at Al152, which was bonded to five O)", "note": "In HSE06 these two charges are never the lowest together. In HSE06 these atoms have left their sites in the clean stack, by up to 1.7 Å: in charge 0, O160. The energies and levels of such a charge include that rearrangement. In HSE06's charge 0 the atoms that have moved or rebonded reach nearly or right across the cell, so that form may need its own periodic images. ", "HSE06": -1.43, "HISS": -1.32, "TASK": -1.51, "r²SCAN": -1.57}], "agreement": {"margin": 0.05, "HISS against HSE06": {"on_each_member's_sign": {"agree": 3, "disagree": 0}, "on_each_pair's_order": {"agree": 3, "disagree": 0}, "mean_difference": 0.06, "mean_absolute_difference_as_percent_of_the_mean_size": 5.1, "mean_absolute_difference_in_changes_between_members_as_percent_of_their_mean_size": 20.8}, "TASK against HSE06": {"on_each_member's_sign": {"agree": 3, "disagree": 0}, "on_each_pair's_order": {"agree": 2, "disagree": 0, "too_close_to_tell": 1}, "mean_difference": -0.27, "mean_absolute_difference_as_percent_of_the_mean_size": 22.8, "mean_absolute_difference_in_changes_between_members_as_percent_of_their_mean_size": 68.8}, "r²SCAN against HSE06": {"on_each_member's_sign": {"agree": 3, "disagree": 0}, "on_each_pair's_order": {"agree": 3, "disagree": 0}, "mean_difference": -0.157, "mean_absolute_difference_as_percent_of_the_mean_size": 13.2, "mean_absolute_difference_in_changes_between_members_as_percent_of_their_mean_size": 10.4}}}, {"quantity": "the formation energy of charge +2, in eV, with atoms exchanged with their elements and the Fermi level at the valence edge of In₀.₅Ga₀.₅As", "methods_and_checks": ["Plane-wave PAW DFT, with waves that fade out about a cutoff of 510 eV and end at 561, the one k-point (¼, ¼, ¼) and 0.01 eV of Gaussian smearing. The meta-GGA r²SCAN and the screened hybrid HSE06 each relaxed all the atoms, at a fixed lattice. Each cell is a periodic stack of 200 to 350 atoms or so, and a charge's images are corrected for in a model of layered dielectrics. Each charge has the lowest form that a search found near that site with the charge kept at the defect. Where a level lies outside the stack's gap, one of its charges is only metastable, and may lie several eV over a form that gives its carrier to the bands. A layer's band edges are calculated apart, in the same functional on a k-mesh, and lined up by the potential at its inner atoms. They are the bulk material's, and lack a thin layer's confinement, though a monolayer's are those of the lone sheet. A crystal's have r²SCAN's shift from spin–orbit coupling, which nothing else has, and a glass's lie in the tails of its bands. Against 10 measured levels of dangling bonds at Si and SiC under SiO₂, HSE06 was 0.58 eV off on average (28% of the gap). That failed our check, as it did no better between like cases than predicting no change. On Si its +1/0 levels were on average 0.31 eV too low (28%), and its 0/−1 levels 0.13 eV too high (12%). On SiC those of a C adatom over a second-layer C, which may not be the measured centre, were 2.01 eV too high (62%). Against 46 measured levels of main-group defects in bulk crystals, placed in the middle of such stacks' channels, HSE06 gave a value for 43, and was 0.13 eV off on average (7% of the gap). That missed our marks, but beat predicting no change between like cases. Against 24 measured levels of transition metals placed likewise, HSE06 was 0.18 eV off on average (13% of the gap). That passed our check. Against 9 measured levels in insulators, which are less surely assigned, HSE06 gave a value for 7, and was 0.54 eV off on average (8% of the insulator's calculated gap), mostly too low. That missed our marks, but beat predicting no change between like cases. Against 36 measured valence offsets at insulators, HSE06 was 0.73 eV off on average (36% of their size), mostly too low. That missed our marks, but beat predicting no change between like cases. HSE06's isotropic hyperfine couplings were a median of 22% from 9 measured ones. That missed our marks, but beat predicting no change between like cases. On Al₂O₃ on cation-terminated In₀.₅Ga₀.₅As(001): The disorder of so small a cell leaves a built-in field of about 0.5 V/nm in the film, in HSE06, which shifts its levels with depth."], "members": [{"member": "2.1 Å into the amorphous Al₂O₃ from interface 1, the upper cation-terminated (001) face of In₀.₅Ga₀.₅As under Al₂O₃ (at Al210, which was bonded to six O)", "note": "In HSE06 these atoms have left their sites in the clean stack, by up to 2.1 Å: in charge 0, O113. The energies and levels of such a charge include that rearrangement. In HSE06's charge 0 the stack has rebonded well beyond the defect, and an atom over 5 Å away has moved by over 1 Å. Its energy and levels include that rearrangement. In HSE06's charge 0 the atoms that have moved or rebonded reach nearly or right across the cell, so that form may need its own periodic images. ", "HSE06": 5.86, "HISS": 5.96, "r²SCAN": 6.56}, {"member": "3.2 Å into the amorphous Al₂O₃ from interface 1, the upper cation-terminated (001) face of In₀.₅Ga₀.₅As under Al₂O₃ (at Al170, which was bonded to four O)", "note": "In a cell of twice the area, charge 0 relaxed to other bonds, which is part of its change there.", "HSE06": 5.85, "HISS": 5.91, "r²SCAN": 6.57}, {"member": "5.8 Å into the amorphous Al₂O₃ from interface 1, the upper cation-terminated (001) face of In₀.₅Ga₀.₅As under Al₂O₃ (at Al152, which was bonded to five O)", "note": "In HSE06 these atoms have left their sites in the clean stack, by up to 1.7 Å: in charge 0, O160. The energies and levels of such a charge include that rearrangement. In HSE06's charge 0 the atoms that have moved or rebonded reach nearly or right across the cell, so that form may need its own periodic images. ", "HSE06": 5.83, "HISS": 5.75, "r²SCAN": 6.66}], "agreement": {"margin": 0.05, "all methods": {"on_each_member's_sign": {"agree": 3, "disagree": 0}, "on_each_pair's_order": {"agree": 0, "disagree": 2, "too_close_to_tell": 1}}, "HISS against HSE06": {"on_each_member's_sign": {"agree": 3, "disagree": 0}, "on_each_pair's_order": {"agree": 0, "disagree": 0, "too_close_to_tell": 3}, "mean_difference": 0.0267, "mean_absolute_difference_as_percent_of_the_mean_size": 1.4, "mean_absolute_difference_in_changes_between_members_as_percent_of_their_mean_size": null}, "r²SCAN against HSE06": {"on_each_member's_sign": {"agree": 3, "disagree": 0}, "on_each_pair's_order": {"agree": 0, "disagree": 0, "too_close_to_tell": 3}, "mean_difference": 0.75, "mean_absolute_difference_as_percent_of_the_mean_size": 12.8, "mean_absolute_difference_in_changes_between_members_as_percent_of_their_mean_size": null}}}, {"quantity": "the formation energy of charge +1, in eV, with atoms exchanged with their elements and the Fermi level at the valence edge of In₀.₅Ga₀.₅As", "methods_and_checks": ["Plane-wave PAW DFT, with waves that fade out about a cutoff of 510 eV and end at 561, the one k-point (¼, ¼, ¼) and 0.01 eV of Gaussian smearing. The meta-GGA r²SCAN and the screened hybrid HSE06 each relaxed all the atoms, at a fixed lattice. Each cell is a periodic stack of 200 to 350 atoms or so, and a charge's images are corrected for in a model of layered dielectrics. Each charge has the lowest form that a search found near that site with the charge kept at the defect. Where a level lies outside the stack's gap, one of its charges is only metastable, and may lie several eV over a form that gives its carrier to the bands. A layer's band edges are calculated apart, in the same functional on a k-mesh, and lined up by the potential at its inner atoms. They are the bulk material's, and lack a thin layer's confinement, though a monolayer's are those of the lone sheet. A crystal's have r²SCAN's shift from spin–orbit coupling, which nothing else has, and a glass's lie in the tails of its bands. Against 10 measured levels of dangling bonds at Si and SiC under SiO₂, HSE06 was 0.58 eV off on average (28% of the gap). That failed our check, as it did no better between like cases than predicting no change. On Si its +1/0 levels were on average 0.31 eV too low (28%), and its 0/−1 levels 0.13 eV too high (12%). On SiC those of a C adatom over a second-layer C, which may not be the measured centre, were 2.01 eV too high (62%). Against 46 measured levels of main-group defects in bulk crystals, placed in the middle of such stacks' channels, HSE06 gave a value for 43, and was 0.13 eV off on average (7% of the gap). That missed our marks, but beat predicting no change between like cases. Against 24 measured levels of transition metals placed likewise, HSE06 was 0.18 eV off on average (13% of the gap). That passed our check. Against 9 measured levels in insulators, which are less surely assigned, HSE06 gave a value for 7, and was 0.54 eV off on average (8% of the insulator's calculated gap), mostly too low. That missed our marks, but beat predicting no change between like cases. Against 36 measured valence offsets at insulators, HSE06 was 0.73 eV off on average (36% of their size), mostly too low. That missed our marks, but beat predicting no change between like cases. HSE06's isotropic hyperfine couplings were a median of 22% from 9 measured ones. That missed our marks, but beat predicting no change between like cases. On Al₂O₃ on cation-terminated In₀.₅Ga₀.₅As(001): The disorder of so small a cell leaves a built-in field of about 0.5 V/nm in the film, in HSE06, which shifts its levels with depth."], "members": [{"member": "2.1 Å into the amorphous Al₂O₃ from interface 1, the upper cation-terminated (001) face of In₀.₅Ga₀.₅As under Al₂O₃ (at Al210, which was bonded to six O)", "note": "In HSE06 these atoms have left their sites in the clean stack, by up to 2.1 Å: in charge 0, O113. The energies and levels of such a charge include that rearrangement. In HSE06's charge 0 the stack has rebonded well beyond the defect, and an atom over 5 Å away has moved by over 1 Å. Its energy and levels include that rearrangement. In HSE06's charge 0 the atoms that have moved or rebonded reach nearly or right across the cell, so that form may need its own periodic images. ", "HSE06": 6.57, "HISS": 6.93, "r²SCAN": 6.89}, {"member": "3.2 Å into the amorphous Al₂O₃ from interface 1, the upper cation-terminated (001) face of In₀.₅Ga₀.₅As under Al₂O₃ (at Al170, which was bonded to four O)", "note": "In a cell of twice the area, charge 0 relaxed to other bonds, which is part of its change there.", "HSE06": 6.86, "HISS": 7.2, "r²SCAN": 7.17}, {"member": "5.8 Å into the amorphous Al₂O₃ from interface 1, the upper cation-terminated (001) face of In₀.₅Ga₀.₅As under Al₂O₃ (at Al152, which was bonded to five O)", "note": "In HSE06 these atoms have left their sites in the clean stack, by up to 1.7 Å: in charge 0, O160. The energies and levels of such a charge include that rearrangement. In HSE06's charge 0 the atoms that have moved or rebonded reach nearly or right across the cell, so that form may need its own periodic images. ", "HSE06": 6.6, "HISS": 6.94, "r²SCAN": 6.91}], "agreement": {"margin": 0.05, "all methods": {"on_each_member's_sign": {"agree": 3, "disagree": 0}, "on_each_pair's_order": {"agree": 2, "disagree": 0, "too_close_to_tell": 1}}, "HISS against HSE06": {"on_each_member's_sign": {"agree": 3, "disagree": 0}, "on_each_pair's_order": {"agree": 2, "disagree": 0, "too_close_to_tell": 1}, "mean_difference": 0.347, "mean_absolute_difference_as_percent_of_the_mean_size": 5.2, "mean_absolute_difference_in_changes_between_members_as_percent_of_their_mean_size": 6.9}, "r²SCAN against HSE06": {"on_each_member's_sign": {"agree": 3, "disagree": 0}, "on_each_pair's_order": {"agree": 2, "disagree": 0, "too_close_to_tell": 1}, "mean_difference": 0.313, "mean_absolute_difference_as_percent_of_the_mean_size": 4.7, "mean_absolute_difference_in_changes_between_members_as_percent_of_their_mean_size": 3.4}}}]}